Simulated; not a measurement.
{"material": "amorphous Zn₅₀Ga₂₃Sn₁₅W₁₂ oxide", "family": "amorphous oxide semiconductors", "design": {"base": "Zn", "second": "Ga", "second_percent": 23, "third": "Sn", "third_percent": 15, "fourth": "W", "fourth_percent": 12}, "nominal_atomic_percent": {"Ga": 9.18, "O": 60.08, "Sn": 5.99, "W": 4.79, "Zn": 19.96}, "method": "One cell of this glass, which learned potentials quenched from the melt and DFT then relaxed. One cell's values scatter about the glass's. Springs kept the hot anions from pairing. So fast a quench leaves more disorder than a real glass has, and the composition may really crystallise or unmix. VASP then calculated the cells in r²SCAN+rVV10 at one k-point, without spin. A cell counts as relaxed if no force is over 0.15 eV/Å. A learned potential proposes how the ions follow a strain or a field, and directions in which it slides are pinned. That can leave one cell's modulus a fifth too high. The moduli are Voigt's averages, an upper bound. Neighbours are counted within 1.32 times the cation's usual distance to its three nearest anions, and their means are over the cations. The mean bond length averages each kind of bond's median. The formation energy is from the elements' crystals and molecules, whose runs had their own cutoff and k-meshes, with no correction. The electrons' responses are plain r²SCAN's. ε∞ is from our DFT code, by perturbation theory on a 3×3×3 mesh, with the cells as VASP had relaxed them. The ions' part of κ is VASP's, with Born charges from a finite field at one k-point. The spectrum is VASP's, of independent electrons on a 3×3×3 mesh, with the empty bands raised by HSE06's shift. Tauc's line is fitted where α is 30,000 to 200,000 per cm, and no gap is given where it ends well below the cells' lowest transitions. The index is at 633 nm, from our DFT code's ε∞, with that spectrum's dispersion.", "check_against_measurements": {"summary": "Against measurements on dense films and bulk glasses of oxides and oxynitrides, this method's mean error, and its root-mean-square error in a change, were: density 1% low and 5% (45 cases); Young's modulus 18% low and 21% (29 cases); index 1% high and 3% (34 cases); dielectric constant κ 3% low and 37% (76 cases); Tauc gap 13% low and 23% (31 cases, and 1 with no value). Over amorphous materials of all sorts, they were 1% high and 2% for 50 bond lengths, and 1% high and 13% for 53 coordination numbers. No formation energy or thermal conductivity was compared. Those cases had ε∞ from VASP's finite field at one k-point, so the index and κ with our DFT code's ε∞ haven't been compared with measurements.", "properties": {"density": {"bar": "met", "least_change_taken_as_resolved": "12%"}, "Young's modulus": {"bar": "missed, with an error in a change of 21% (23% among films), against a bar of 11% and 64% for predicting no change", "least_change_taken_as_resolved": "26%"}, "refractive index": {"bar": "missed, with an error in a change of 4.1% among films, against a bar of 3.5% and 19% for predicting no change", "least_change_taken_as_resolved": "7%"}, "dielectric constant κ": {"bar": "missed, with an error in a change of 37% (45% among films), against a bar of 15% and 90% for predicting no change", "least_change_taken_as_resolved": "57%"}, "mean bond length": {"bar": "missed, with an error in a change of 2.7% among films, against a bar of 2% and 22% for predicting no change", "least_change_taken_as_resolved": "4%"}, "mean coordination number": {"bar": "missed, with an error in a change of 13% (15% among films), against a bar of 10% and 69% for predicting no change", "least_change_taken_as_resolved": "17%"}}}, "atoms_in_the_cell": {"Ga": 10, "O": 59, "Sn": 6, "W": 4, "Zn": 20}, "density_g_per_cm3": 5.915, "youngs_modulus_gpa": 100.215, "mean_coordination": 4.625, "mean_bond_length_angstrom": 1.959, "formation_energy_ev_per_atom": -1.835, "static_dielectric_constant": 12.702, "refractive_index": 2.032, "bulk_modulus_gpa": 87.806, "shear_modulus_gpa": 38.256, "electronic_dielectric_constant": 3.957, "hse06_gap_between_levels_at_gamma_ev": 3.327, "failures": [], "structure_from_the_learned_potential": {"cubic_cell_side_angstrom": 10.754, "positions_angstrom": {"Ga": [[2.129, 8.785, 10.309], [3.649, 8.507, 4.245], [6.379, 9.447, 9.528], [4.671, 9.577, 1.359], [6.047, 6.32, 3.738], [1.583, 5.982, 9.739], [8.747, 8.756, 7.445], [4.359, 6.788, 8.835], [4.533, 4.129, 10.077], [3.387, 6.763, 1.726]], "O": [[2.238, 2.854, 2.413], [9.703, 9.353, 1.627], [10.613, 4.094, 0.407], [5.089, 3.332, 0.885], [8.084, 5.374, 8.167], [4.454, 0.494, 0.759], [6.628, 5.077, 5.005], [1.688, 10.04, 1.178], [4.513, 3.699, 3.749], [6.318, 1.667, 2.994], [0.82, 2.694, 4.888], [1.19, 10.151, 6.876], [10.739, 6.333, 2.391], [1.944, 4.958, 3.75], [8.0, 3.435, 10.404], [0.13, 5.178, 8.871], [8.91, 9.916, 5.997], [7.406, 7.809, 6.334], [7.321, 4.098, 2.448], [3.722, 9.288, 5.877], [2.574, 7.453, 8.842], [3.622, 8.244, 0.586], [0.781, 10.658, 3.808], [10.205, 1.509, 9.292], [5.722, 0.324, 8.929], [10.208, 5.491, 5.281], [5.176, 6.455, 2.121], [7.554, 1.801, 7.853], [3.166, 1.514, 4.724], [4.645, 9.64, 3.176], [2.444, 7.628, 3.137], [8.426, 6.417, 0.629], [0.746, 7.574, 10.523], [3.988, 1.295, 7.365], [10.056, 4.015, 3.153], [2.374, 5.503, 0.802], [7.751, 6.983, 3.375], [8.503, 2.622, 4.753], [4.813, 7.159, 4.788], [3.244, 2.537, 9.929], [8.144, 9.573, 8.975], [9.786, 3.596, 6.841], [6.36, 8.976, 0.589], [10.229, 7.728, 7.537], [3.09, 4.018, 6.001], [3.079, 4.943, 8.936], [1.95, 7.007, 5.841], [5.854, 2.496, 5.879], [10.342, 8.282, 4.421], [6.134, 10.62, 6.092], [5.329, 8.377, 8.564], [10.509, 1.36, 1.654], [5.257, 5.871, 10.166], [7.594, 9.872, 3.436], [1.494, 2.277, 7.656], [7.842, 0.913, 0.493], [2.343, 10.288, 9.341], [5.301, 3.354, 8.451], [4.948, 6.236, 7.193]], "Sn": [[0.822, 6.703, 4.227], [0.956, 4.48, 1.972], [6.875, 2.569, 1.164], [6.631, 3.266, 4.183], [3.215, 3.157, 7.905], [8.352, 8.472, 4.59]], "W": [[2.891, 3.197, 4.265], [10.036, 3.565, 5.033], [5.914, 1.251, 7.191], [0.289, 10.511, 2.114]], "Zn": [[5.996, 0.034, 4.007], [9.858, 5.837, 7.283], [7.786, 10.044, 1.552], [8.768, 5.464, 2.462], [6.813, 5.872, 6.804], [3.519, 2.117, 1.168], [3.874, 0.646, 9.629], [8.44, 0.746, 9.262], [7.27, 3.669, 8.547], [9.146, 5.162, 10.063], [3.561, 5.956, 5.931], [6.497, 6.729, 0.651], [10.03, 7.51, 0.945], [1.421, 8.21, 7.296], [10.728, 10.037, 5.443], [0.06, 3.246, 8.448], [5.328, 8.361, 6.584], [0.976, 0.562, 8.485], [9.752, 2.399, 0.221], [2.823, 0.193, 6.171]]}}, "structure_relaxed_by_dft": {"cubic_cell_side_angstrom": 10.727, "positions_angstrom": {"Ga": [[2.123, 8.761, 10.277], [3.613, 8.483, 4.245], [6.376, 9.427, 9.518], [4.662, 9.549, 1.362], [6.039, 6.292, 3.731], [1.57, 5.96, 9.704], [8.732, 8.737, 7.43], [4.352, 6.779, 8.81], [4.511, 4.126, 10.052], [3.378, 6.735, 1.722]], "O": [[2.225, 2.837, 2.409], [9.685, 9.345, 1.658], [10.6, 4.079, 0.382], [5.059, 3.324, 0.886], [8.064, 5.375, 8.155], [4.476, 0.503, 0.759], [6.646, 5.054, 4.998], [1.699, 10.038, 1.152], [4.514, 3.707, 3.728], [6.289, 1.656, 2.979], [0.831, 2.674, 4.877], [1.169, 10.137, 6.87], [10.711, 6.31, 2.376], [1.942, 4.943, 3.738], [7.966, 3.433, 10.38], [0.12, 5.167, 8.827], [8.884, 9.911, 5.984], [7.385, 7.796, 6.324], [7.301, 4.086, 2.438], [3.682, 9.254, 5.886], [2.565, 7.436, 8.811], [3.62, 8.213, 0.575], [0.841, 10.626, 3.819], [10.184, 1.506, 9.282], [5.729, 0.344, 8.922], [10.164, 5.465, 5.245], [5.164, 6.428, 2.119], [7.552, 1.8, 7.818], [3.188, 1.501, 4.704], [4.605, 9.624, 3.179], [2.416, 7.605, 3.122], [8.406, 6.41, 0.629], [0.741, 7.546, 10.506], [3.976, 1.282, 7.352], [10.031, 3.981, 3.128], [2.374, 5.471, 0.789], [7.743, 6.968, 3.37], [8.482, 2.573, 4.714], [4.809, 7.152, 4.779], [3.222, 2.525, 9.903], [8.148, 9.54, 8.98], [9.736, 3.579, 6.811], [6.355, 8.94, 0.605], [10.22, 7.713, 7.519], [3.082, 4.007, 5.979], [3.064, 4.925, 8.906], [1.938, 6.981, 5.825], [5.832, 2.491, 5.857], [10.322, 8.269, 4.404], [6.113, 10.573, 6.096], [5.317, 8.37, 8.542], [10.474, 1.377, 1.689], [5.248, 5.861, 10.143], [7.548, 9.85, 3.444], [1.485, 2.274, 7.622], [7.823, 0.915, 0.495], [2.354, 10.253, 9.29], [5.29, 3.329, 8.419], [4.936, 6.201, 7.177]], "Sn": [[0.81, 6.678, 4.215], [0.954, 4.463, 1.958], [6.84, 2.56, 1.159], [6.612, 3.249, 4.169], [3.207, 3.146, 7.878], [8.334, 8.46, 4.579]], "W": [[2.89, 3.185, 4.25], [10.006, 3.532, 5.004], [5.898, 1.256, 7.18], [0.311, 10.498, 2.128]], "Zn": [[5.948, 0.036, 4.017], [9.831, 5.828, 7.238], [7.767, 10.032, 1.569], [8.753, 5.452, 2.459], [6.791, 5.866, 6.792], [3.498, 2.098, 1.17], [3.868, 0.644, 9.606], [8.423, 0.744, 9.236], [7.263, 3.661, 8.512], [9.116, 5.165, 10.026], [3.556, 5.94, 5.905], [6.485, 6.728, 0.653], [9.994, 7.512, 0.95], [1.437, 8.205, 7.271], [10.698, 10.034, 5.43], [0.047, 3.24, 8.418], [5.325, 8.374, 6.564], [0.972, 0.567, 8.474], [9.709, 2.392, 0.235], [2.801, 0.198, 6.161]]}}, "run_times": ["r²SCAN response to a field in our DFT code, 4 runs (96 to 103 atoms): 29 to 32 s each on one H100."]}